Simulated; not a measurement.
{"material": "amorphous Zr₀.₆Pr₀.₄O₁.₈ on monolayer WSe₂", "family": "amorphous insulators on monolayer channels", "design": {"channel": "WSe2", "host": "Zr", "guest": "Pr", "share": 0.4, "nitrogen": 0}, "what": "one cell of amorphous Zr₀.₆Pr₀.₄O₁.₈", "formula": "Pr14Zr21O63", "method": "Quenched from the melt with the learned potential PET-MAD, which also gave the vibrations, and relaxed with its cell in r²SCAN (our DFT code). The gap with vibrations is from one snapshot, so its difference from the gap at rest is noisy. A gap is at Γ. It passes over one filled level for every 20 anions, and up to as many empty ones that are spread over fewer than ten atoms. The optical permittivity is from r²SCAN in VASP.", "check_against_measurements": {"summary": "This method failed its check, against 20 barriers for holes by photoemission on MoS₂ and WS₂ of one or more layers. A change of insulator was 1.31 eV off (root mean square), where 0.5 was allowed and predicting no change gives 1.28. The values were 1.0 eV off, and the worst, one each of TiO₂ and ZnO, 2.5 eV. Three changes of channel on silica were 0.95 eV off, against 0.57. Six conduction edges by internal photoemission were from 0.4 eV too low to 1.4 eV too high. These figures are from before hydrogen was tethered to the anions in the melt. The channel's gap, which the barrier for electrons subtracts, is unchecked, as are the density, the permittivity and the bonds.", "properties": {}}, "known_limit": "Where our DFT code holds a lanthanide's 4f shell in the core, it uses pslibrary's PAW files with an added f projector. That projector was set by agreement with VASP, so a repeat in VASP isn't wholly independent.", "caveats": ["The learned potential treated Pr as La. DFT has Pr with its 4f shell in the core, so the edges leave out any 4f levels.", "By our own rule, a cell is partly crystallised if its cations' strongest Bragg peak is over half a perfect crystal's. Glassy ones have 0.15 to 0.4 of it, and some lie between.", "The hybrid's gaps of these glasses can miss those of real films by about 2 eV either way. Silica's is 9.9 eV against a measured 8.9 (Afanas'ev and Stesmans, 2000)."], "quench_ps": 14.1, "partly_crystallised": false, "density_g_cm3": 5.782, "optical_permittivity_zz": 4.351, "gap_ev": {"r2scan": 4.335, "hse06": 5.367, "dielectric_dependent_pbe0": 5.939, "dielectric_dependent_pbe0_with_vibrations": 5.683}, "cations": {"Pr": {"anions_around": 7.357, "median_bond_angstrom": 2.495}, "Zr": {"anions_around": 6.0, "median_bond_angstrom": 2.1}}, "largest_force_left_ev_angstrom": 0.2, "structure_from_learned_potential": {"lattice_angstrom": [[11.264, 0.0, 0.0], [0.0, 11.264, 0.0], [0.0, 0.0, 11.264]], "sites_fractional": [["Pr", 0.639, 0.2128, 0.6111], ["O", 0.8741, 0.4464, 0.0718], ["O", 0.911, 0.7294, 0.6426], ["O", 0.9607, 0.8453, 0.408], ["Pr", 0.5805, 0.2575, 0.9888], ["Zr", 0.3364, 0.3147, 0.7895], ["Zr", 0.1799, 0.412, 0.585], ["Zr", 0.34, 0.054, 0.6037], ["O", 0.177, 0.9911, 0.5836], ["O", 0.8832, 0.6745, 0.2162], ["O", 0.7639, 0.134, 0.4393], ["Zr", 0.5104, 0.8907, 0.763], ["O", 0.1519, 0.1071, 0.0696], ["O", 0.3468, 0.4588, 0.6686], ["O", 0.4455, 0.1149, 0.4748], ["Zr", 0.6656, 0.2297, 0.2822], ["Zr", 0.8529, 0.9785, 0.4844], ["O", 0.4601, 0.5179, 0.3849], ["Pr", 0.3694, 0.318, 0.3698], ["Zr", 0.8463, 0.4999, 0.2358], ["O", 0.5769, 0.6395, 0.5603], ["O", 0.2085, 0.9682, 0.2895], ["O", 0.152, 0.7557, 0.5532], ["O", 0.0009, 0.4566, 0.5768], ["Zr", 0.6299, 0.4943, 0.4439], ["Pr", 0.0043, 0.6367, 0.4585], ["O", 0.0176, 0.4893, 0.2998], ["O", 0.5105, 0.6259, 0.9731], ["Zr", 0.5829, 0.9538, 0.0877], ["Pr", 0.069, 0.8074, 0.7367], ["Pr", 0.5431, 0.9358, 0.4015], ["O", 0.149, 0.7258, 0.2964], ["O", 0.2255, 0.8809, 0.0453], ["O", 0.4549, 0.9017, 0.9506], ["Pr", 0.5359, 0.524, 0.7754], ["Pr", 0.9481, 0.2747, 0.4432], ["O", 0.0912, 0.3436, 0.014], ["Zr", 0.1676, 0.562, 0.2113], ["O", 0.0184, 0.0665, 0.4097], ["O", 0.1431, 0.9844, 0.8448], ["Pr", 0.325, 0.7019, 0.9425], ["O", 0.9446, 0.8512, 0.9157], ["O", 0.6215, 0.0391, 0.7219], ["O", 0.1615, 0.633, 0.8133], ["O", 0.9208, 0.4967, 0.8356], ["Zr", 0.0841, 0.4925, 0.8948], ["Zr", 0.9256, 0.2656, 0.0619], ["O", 0.1406, 0.3735, 0.7678], ["O", 0.4456, 0.9003, 0.5947], ["O", 0.5311, 0.3182, 0.195], ["O", 0.9805, 0.2373, 0.2229], ["O", 0.6556, 0.4454, 0.9406], ["Zr", 0.1365, 0.8932, 0.4367], ["O", 0.7325, 0.5882, 0.7551], ["Zr", 0.853, 0.8467, 0.2161], ["Pr", 0.4923, 0.5262, 0.1559], ["O", 0.5954, 0.0717, 0.2293], ["O", 0.673, 0.552, 0.2662], ["O", 0.9803, 0.9679, 0.17], ["O", 0.9206, 0.011, 0.6537], ["O", 0.9431, 0.1213, 0.9382], ["O", 0.271, 0.22, 0.6464], ["O", 0.2858, 0.4265, 0.1933], ["O", 0.3806, 0.0308, 0.7774], ["O", 0.4191, 0.7255, 0.7557], ["Zr", 0.7325, 0.7217, 0.6246], ["O", 0.3403, 0.8263, 0.4018], ["Pr", 0.3611, 0.6705, 0.5408], ["Pr", 0.7681, 0.6064, 0.9532], ["O", 0.2524, 0.2096, 0.2416], ["Pr", 0.7862, 0.9841, 0.8291], ["O", 0.5111, 0.2904, 0.7801], ["Zr", 0.108, 0.1085, 0.2499], ["O", 0.8576, 0.2786, 0.6581], ["O", 0.2401, 0.195, 0.8861], ["O", 0.1533, 0.2912, 0.4614], ["Zr", 0.3083, 0.0276, 0.9447], ["O", 0.6728, 0.8085, 0.7855], ["O", 0.5773, 0.3121, 0.427], ["Zr", 0.047, 0.9656, 0.0023], ["O", 0.7132, 0.882, 0.5481], ["O", 0.7886, 0.368, 0.3495], ["O", 0.2139, 0.5355, 0.4658], ["O", 0.3272, 0.6584, 0.1568], ["O", 0.4001, 0.1424, 0.0428], ["O", 0.4737, 0.864, 0.2066], ["O", 0.6642, 0.4173, 0.6187], ["Pr", 0.0705, 0.1571, 0.7473], ["O", 0.7276, 0.8497, 0.0847], ["O", 0.6532, 0.064, 0.9685], ["Zr", 0.2581, 0.2759, 0.0677], ["O", 0.7482, 0.9137, 0.3301], ["O", 0.3572, 0.3922, 0.9575], ["Zr", 0.3001, 0.8222, 0.2249], ["O", 0.1224, 0.5882, 0.0466], ["O", 0.798, 0.5729, 0.5092], ["Zr", 0.84, 0.4578, 0.6692], ["O", 0.7573, 0.2411, 0.1229]]}, "structure_after_r2scan": {"lattice_angstrom": [[11.233, -0.464, 0.067], [-0.464, 11.287, -0.312], [0.067, -0.312, 11.119]], "sites_fractional": [["Pr", 0.6105, 0.2352, 0.6108], ["O", 0.9197, 0.4216, 0.0294], ["O", 0.9119, 0.7192, 0.6379], ["O", 0.9683, 0.8426, 0.3976], ["Pr", 0.5968, 0.2707, 0.9771], ["Zr", 0.341, 0.314, 0.793], ["Zr", 0.1553, 0.4509, 0.6293], ["Zr", 0.3795, 0.0269, 0.5918], ["O", 0.2029, 0.0052, 0.5572], ["O", 0.8629, 0.661, 0.156], ["O", 0.7777, 0.1624, 0.4658], ["Zr", 0.5079, 0.8793, 0.7642], ["O", 0.1618, 0.0834, 0.0643], ["O", 0.3403, 0.4492, 0.6632], ["O", 0.4959, 0.0922, 0.4693], ["Zr", 0.6373, 0.2485, 0.2851], ["Zr", 0.8643, 0.0086, 0.4795], ["O", 0.4526, 0.5367, 0.3873], ["Pr", 0.3344, 0.35, 0.4054], ["Zr", 0.7988, 0.4815, 0.1739], ["O", 0.5738, 0.6408, 0.5742], ["O", 0.1913, 0.9464, 0.2835], ["O", 0.1487, 0.7421, 0.5661], ["O", 0.9668, 0.46, 0.5855], ["Zr", 0.6292, 0.5152, 0.4333], ["Pr", 0.9789, 0.6283, 0.4483], ["O", 0.0012, 0.4781, 0.2832], ["O", 0.5187, 0.6288, 0.9577], ["Zr", 0.5927, 0.9655, 0.0809], ["Pr", 0.0573, 0.744, 0.7691], ["Pr", 0.5634, 0.9251, 0.3874], ["O", 0.1486, 0.7037, 0.3054], ["O", 0.2462, 0.8559, 0.0403], ["O", 0.4636, 0.9035, 0.9475], ["Pr", 0.5303, 0.5451, 0.7574], ["Pr", 0.9483, 0.2991, 0.4157], ["O", 0.1108, 0.3204, 0.0307], ["Zr", 0.1641, 0.544, 0.2141], ["O", 0.0179, 0.0924, 0.4124], ["O", 0.1308, 0.9486, 0.8412], ["Pr", 0.324, 0.6859, 0.943], ["O", 0.9189, 0.8282, 0.9131], ["O", 0.5837, 0.0564, 0.721], ["O", 0.1727, 0.581, 0.7963], ["O", 0.9402, 0.5474, 0.838], ["Zr", 0.07, 0.4644, 0.9192], ["Zr", 0.9304, 0.2505, 0.0621], ["O", 0.1392, 0.346, 0.7826], ["O", 0.4739, 0.8735, 0.5815], ["O", 0.5227, 0.3143, 0.1797], ["O", 0.9785, 0.2101, 0.221], ["O", 0.6851, 0.48, 0.0323], ["Zr", 0.1487, 0.8682, 0.4434], ["O", 0.73, 0.6007, 0.764], ["Zr", 0.8595, 0.8301, 0.2257], ["Pr", 0.4861, 0.52, 0.1453], ["O", 0.6148, 0.0759, 0.2312], ["O", 0.6566, 0.5615, 0.2578], ["O", 0.9768, 0.9498, 0.1583], ["O", 0.9304, 0.0525, 0.6492], ["O", 0.9352, 0.111, 0.9318], ["O", 0.3614, 0.1994, 0.6466], ["O", 0.2853, 0.4201, 0.2073], ["O", 0.3527, 0.9741, 0.7647], ["O", 0.4096, 0.7143, 0.749], ["Zr", 0.7395, 0.7347, 0.6199], ["O", 0.3341, 0.8368, 0.4049], ["Pr", 0.362, 0.6749, 0.5308], ["Pr", 0.7478, 0.6836, 0.9602], ["O", 0.2454, 0.2056, 0.26], ["Pr", 0.7729, 0.0289, 0.7882], ["O", 0.5239, 0.3363, 0.7898], ["Zr", 0.1051, 0.0869, 0.2494], ["O", 0.7813, 0.2908, 0.765], ["O", 0.2551, 0.1751, 0.8721], ["O", 0.136, 0.2903, 0.5413], ["Zr", 0.3053, 0.0079, 0.94], ["O", 0.674, 0.8274, 0.7952], ["O", 0.5467, 0.3283, 0.4283], ["Zr", 0.0178, 0.9701, 0.9787], ["O", 0.7391, 0.904, 0.5745], ["O", 0.7671, 0.3924, 0.3415], ["O", 0.2061, 0.5132, 0.4672], ["O", 0.3323, 0.6532, 0.1593], ["O", 0.4081, 0.1363, 0.0332], ["O", 0.4708, 0.8767, 0.1999], ["O", 0.6918, 0.4366, 0.5944], ["Pr", 0.1146, 0.1367, 0.6971], ["O", 0.7205, 0.8523, 0.1], ["O", 0.6715, 0.0829, 0.9715], ["Zr", 0.274, 0.2587, 0.078], ["O", 0.7637, 0.9228, 0.3381], ["O", 0.3728, 0.3812, 0.9722], ["Zr", 0.3, 0.8196, 0.216], ["O", 0.1416, 0.5807, 0.0416], ["O", 0.7748, 0.6467, 0.4562], ["Zr", 0.8278, 0.4533, 0.7143], ["O", 0.7614, 0.2812, 0.1332]]}, "run_times": ["r²SCAN and HSE06 on the channel in our DFT code, 2 runs (3 to 12 atoms): 24 to 45 s each on 16 vCPUs (AMD EPYC, Intel Xeon).", "melt, quench and vibrations of the glass with PET-MAD, 6 runs (98 atoms): 1,494 to 2,670 s each on 4 vCPUs (AMD EPYC).", "r²SCAN relaxation of the glass in our DFT code, 6 runs (98 atoms): 124 to 771 s each on 16 vCPUs (AMD EPYC, Intel Xeon).", "levels of the glass in our DFT code, once with HSE06 and twice with dielectric-dependent PBE0, 6 runs (98 atoms): 216 to 422 s each on 16 vCPUs (AMD EPYC, Intel Xeon).", "melt and quench of the film with PET-MAD, 16 runs (124 atoms): 1,286 to 2,872 s each on 4 vCPUs (AMD EPYC, Intel Xeon).", "relaxation of the sheet on the film with PET-MAD and D3, 16 runs (160 atoms): 384 to 839 s each on 4 vCPUs (AMD EPYC).", "r²SCAN+rVV10 relaxation of the stack in our DFT code, 16 runs (160 atoms): 88 to 340 s each on 16 vCPUs (AMD EPYC, Intel Xeon)."]}